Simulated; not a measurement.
{"formula": "Ba4GeAs4", "space_group": "P4_2/nmc", "property": "spin–orbit splittings at the band edges", "method": {"name": "r²SCAN with spin–orbit coupling", "program": "dft", "known_error": "In our tests on 11 semiconductors with no atom heavier than tellurium, r²SCAN's split-off energies were typically 5% under the measured ones (in Carrier and Wei, arXiv:cond-mat/0403409), while its gaps are usually too narrow, and its spin splittings have had only one test against measurement (Sakano et al., arXiv:1205.3005)."}, "notes": ["The bands, and so the gap, were made self-consistent with spin–orbit coupling, with no atom moved.", "The crystal has an inversion, which with time reversal keeps every level twofold, so no band's spins are split.", "Coordinates of k are in the reciprocal axes of the conventional cell."], "caution": "The crystal's structure or ground state is in some doubt; see the notes after the results.", "structure": {"origin_choice": 2, "cell": {"a": 9.39, "c": 6.825}, "sites": [["Ba", "8g", 0.25, 0.0174, 0.5637], ["Ge", "2a", 0.75, 0.25, 0.75], ["As", "8g", 0.25, 0.5277, 0.0512]], "relaxed_in": "r²SCAN+rVV10", "starting_structure": "a calculated one from the Alexandria database"}, "values": {"r²SCAN_gap_without_the_coupling_eV": 0.46, "r²SCAN_gap_with_the_coupling_eV": 0.42, "valence_top_at": "Γ", "conduction_bottom_at": "near k = (0, 0, 0.23)", "valence_spin_splitting_meV": 0, "valence_spin_splitting_coefficient_α_eV_Å": 0, "conduction_spin_splitting_meV": 0, "conduction_spin_splitting_coefficient_α_eV_Å": 0}, "ground_state": {"method": "r²SCAN+rVV10", "program": "dft", "energy_above_hull_meV_per_atom": 29, "magnetic_order": "none"}, "notes_on_the_results": {"notes": ["Without the coupling, neither edge is a threefold level that lies clear of the other bands, so no split-off energy is given.", "The remaining notes are on the crystal's structure and ground state.", "The crystal lies 29 meV per atom above another structure of this formula, a measured one (COD 1536005) in space group P-43n.", "In r²SCAN+rVV10, a gap as narrow as this crystal's is often half the real one, or less."]}, "run_times": {"this_property": ["r²SCAN single point, 2 runs (18 atoms): 12 s (16 k-points) and 23 s (72 k-points) on 4 vCPUs (AMD EPYC).", "r²SCAN single point with band energies (18 atoms, 54 k-points, bands at 44 k-points): 19 s on 16 vCPUs (AMD EPYC).", "r²SCAN single point with band energies (18 atoms, 54 k-points, bands at 10 k-points): 24 s on 4 vCPUs (AMD EPYC).", "r²SCAN+SOC single point with band energies (18 atoms, 24 k-points, with a search for the band edges over many further k-points): 24 s on 16 vCPUs (AMD EPYC).", "Together these used 15 vCPU-minutes."]}}